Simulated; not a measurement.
{"formula": "Y4TeSe3", "space_group": "P6_3/mmc", "property": "Bader charges", "method": {"name": "r²SCAN+rVV10, with Bader's analysis of the density", "program": "our DFT code", "known_error": "In our tests on over 100 crystals, our DFT code's and VASP's mean charges of an element differed by 0.01 e in the median, and by about 0.3 e at most, in perchlorates, where our DFT code's match a calculation with all the electrons."}, "notes": ["Sites are numbered by element in the order of the structure's list, and are given only where an element's atoms differ by 0.05 e or more.", "A Bader charge is not an oxidation state: in a salt it's usually smaller, and in an alloy it also counts how the atoms share the space.", "Our own script averages the atoms' charges, and gives any maximum of the density on a bond between two like atoms of a non-metal or metalloid to those atoms.", "Electrons between the atoms, as in an electride, count as an atom's unless the density has a maximum there.", "The values leave out spin–orbit coupling."], "structure": {"cell": {"a": 4.087, "c": 27.548}, "sites": [["Y", "4e", 0, 0, 0.1767], ["Y", "4f", "1/3", "2/3", 0.0631], ["Te", "2c", "1/3", "2/3", 0.25], ["Se", "2a", 0, 0, 0], ["Se", "4f", "1/3", "2/3", 0.6196]], "relaxed_in": "r²SCAN+rVV10", "starting_structure": "a calculated one from the Alexandria database"}, "values": {"mean_charges_e": {"Y": 1.65, "Te": -1.49, "Se": -1.71}, "charges_of_unlike_sites_e": {"Y1": 1.62, "Y2": 1.69, "Se1": -1.59, "Se2": -1.77}, "mean_basin_volumes_Å3": {"Y": 16.4, "Te": 39.2, "Se": 31.5}}, "ground_state": {"method": "r²SCAN+rVV10", "program": "our DFT code", "energy_above_hull_meV_per_atom": 5, "magnetic_order": "none"}, "run_times": {"this_property": ["Our DFT code, r²SCAN+rVV10 single point with Bader charges (16 atoms, 288 k-points): 29 s on 16 vCPUs (AMD EPYC)."]}}